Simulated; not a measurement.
{"formula": "Fr3CmSb2O6", "space_group": "P-3m1", "property": "band gap", "method": {"name": "HSE06, without phonons or spin–orbit coupling, but for the values that name the coupling", "program": "dft", "known_error": "We have no test on such magnets, and in our tests on four magnetic dioxides of actinides HSE06 missed the measured gap by 0.3 eV on average."}, "notes": ["Whether the gap is direct is judged in the zone of the magnetic cell, which is twice as large as the crystal's primitive cell and folds its bands.", "That is with the moments along c, and is only an estimate, since a magnet's band edges may be other states in the two methods.", "The remaining notes are on the crystal's structure and ground state.", "Nearly all the compounds of Cm and Fr from which the hull is built are copies of like elements' compounds, so a missing competing phase is likelier than usual.", "r²SCAN can choose the wrong magnetic order, or give one to a crystal that really has none."], "caution": "The crystal's structure or ground state is in some doubt; see the notes after the results.", "values": {"band_gap_eV": 3.6, "gap_type": "indirect", "least_direct_gap_eV": 3.73, "band_gap_with_spin_orbit_eV": 3.29}, "structure": {"cell": {"a": 6.398, "c": 8.09}, "sites": [["Fr", "1a", 0, 0, 0], ["Fr", "2d", "1/3", "2/3", 0.32], ["Cm", "1b", 0, 0, 0.5], ["Sb", "2d", "1/3", "2/3", 0.7758], ["O", "6i", 0.1769, 0.8231, 0.6663]], "relaxed_in": "r²SCAN", "starting_structure": "a guess, made by putting other elements into another crystal's structure, with its cell estimated from like compounds, by learned potentials and a fit to DFT's volumes"}, "ground_state": {"method": "r²SCAN", "program": "dft", "energy_above_hull_meV_per_atom": 0, "band_gap_eV": 2.79, "band_gap_with_spin_orbit_eV": 2.48, "magnetic_order": "antiferromagnetic"}, "notes_on_the_results": {"notes": ["The gap with spin–orbit coupling is HSE06's, less the 0.31 eV that the coupling takes from the gap in r²SCAN on this structure.", "The remaining notes are on the crystal's structure and ground state.", "The ground state's band edges weren't searched for again with spin–orbit coupling, so its gap with that may be too wide."]}, "run_times": {"this_property": ["HSE06 single point with band energies (24 atoms, 9 k-points, bands at 2 k-points, spin-polarised): 7.0 min on 32 vCPUs (Intel Xeon)."]}}